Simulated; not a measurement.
{"series": "Single impacts of Cl on amorphous SiO₂ with 1.4 free OH per nm², along the normal, aimed at a point 0.1 Å from the highest Si atom", "what_changes": "the impact's energy", "about": "These values are gathered from the members' own records, and the series may have further members that aren't given here. A pair of members is compared in the methods that have both. The methods disagree on it if two put it in opposite orders, each by more than any stated margin, and it's otherwise too close to tell if one is within that margin. Signs are counted likewise. A percentage is null where the mean size is within the margin. Agreement between methods doesn't show that they're right.", "quantities": [{"quantity": "the share of its energy that the projectile takes away, in %", "methods_and_checks": ["Each value is from one trajectory of a neutral atom into a slab at rest, by Born–Oppenheimer dynamics in VASP in the functional that is named. It hasn't been checked against measurements. The periodic cells are small, which can change what leaves and the damage. Such cells were tested against much larger ones with Ar, on a learned potential. Where either cell lost an atom off its top, both lost as many in about 70%. The counts of broken bonds differed by 28% of their mean. Bonds are judged by distance."], "members": [{"member": "5 eV", "note": "In r²SCAN: The Cl is reflected, and keeps 0.13 eV (2.7% of its energy). Nothing else leaves within 477 fs. No bond is left broken or new. Its own record lists a doubt.", "r²SCAN": 2.7}, {"member": "25 eV", "note": "In r²SCAN: The Cl is reflected, but lacks 0.65 eV along the normal to get away, and so would fall back and probably bond, which wasn't followed. Nothing else leaves within 253 fs. Once relaxed, atoms of the slab that have moved by over 1 Å: 1 O and 2 H (the deepest began 0.5 Å beneath the host's top). The furthest move is 5.62 Å. Bonds between its remaining atoms that are broken: 1 Si–O. New ones: 1 Si–O (1.69 Å). Its own record lists a doubt.", "r²SCAN": 0.0}]}, {"quantity": "the projectile's greatest depth beneath the host's highest atom, in Å", "methods_and_checks": ["Each value is from one trajectory of a neutral atom into a slab at rest, by Born–Oppenheimer dynamics in VASP in the functional that is named. It hasn't been checked against measurements."], "members": [{"member": "5 eV", "note": "Its own record lists a doubt.", "r²SCAN": -0.78}, {"member": "25 eV", "note": "Its own record lists a doubt.", "r²SCAN": -0.33}]}, {"quantity": "the greatest kinetic energy of any of the slab's atoms, in eV", "methods_and_checks": ["Each value is from one trajectory of a neutral atom into a slab at rest, by Born–Oppenheimer dynamics in VASP in the functional that is named. It hasn't been checked against measurements."], "members": [{"member": "5 eV", "note": "Its own record lists a doubt.", "r²SCAN": 1.57}, {"member": "25 eV", "note": "Its own record lists a doubt.", "r²SCAN": 6.76}]}, {"quantity": "the potential energy at the step with the greatest force on the projectile, in eV", "methods_and_checks": ["Single points in VASP on structures from one r²SCAN trajectory for each member, counted from the slab at rest and the projectile far away. All the methods share those structures, and what an impact leaves is partly chance, so their agreement doesn't make a jump between members a trend. No such energy has been checked against a measurement."], "members": [{"member": "5 eV", "note": "Its own record lists a doubt.", "r²SCAN": 2.5, "r²SCAN+rVV10": 2.39, "PBEsol": 2.06, "RPBE": 2.88}, {"member": "25 eV", "note": "Its own record lists a doubt.", "r²SCAN": 13.21, "r²SCAN+rVV10": 13.1, "PBEsol": 12.45, "RPBE": 13.71}], "agreement": {"margin": 0.2, "all methods": {"on_each_member's_sign": {"agree": 2, "disagree": 0}, "on_each_pair's_order": {"agree": 1, "disagree": 0}}, "r²SCAN+rVV10 against r²SCAN": {"on_each_member's_sign": {"agree": 2, "disagree": 0}, "on_each_pair's_order": {"agree": 1, "disagree": 0}, "mean_difference": -0.11, "mean_absolute_difference_as_percent_of_the_mean_size": 1.4, "mean_absolute_difference_in_changes_between_members_as_percent_of_their_mean_size": 0.0}, "PBEsol against r²SCAN": {"on_each_member's_sign": {"agree": 2, "disagree": 0}, "on_each_pair's_order": {"agree": 1, "disagree": 0}, "mean_difference": -0.6, "mean_absolute_difference_as_percent_of_the_mean_size": 7.6, "mean_absolute_difference_in_changes_between_members_as_percent_of_their_mean_size": 3.0}, "RPBE against r²SCAN": {"on_each_member's_sign": {"agree": 2, "disagree": 0}, "on_each_pair's_order": {"agree": 1, "disagree": 0}, "mean_difference": 0.44, "mean_absolute_difference_as_percent_of_the_mean_size": 5.6, "mean_absolute_difference_in_changes_between_members_as_percent_of_their_mean_size": 1.1}}}]}